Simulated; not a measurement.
{"formula": "BaPd(IO3)4", "space_group": "P1", "property": "large polarons", "method": {"name": "r²SCAN, by Fröhlich's model and Feynman's solution of it, from the band masses, the Born charges and the vibrations at Γ", "program": "dft", "known_error": "In our tests on six simple semiconductors and halides, the electrons' coupling lay within 20% of the value that follows from measurements in five (listed by Devreese, arXiv:cond-mat/0004497) and was half of it in CuCl (whose measured phonon we took from memory), and holes, edges of d or f bands and compounds of Pb, Bi or Po weren't tested."}, "notes": ["Spin–orbit coupling is left out. Where an edge is made of the levels of I, other than s levels, it can change that carrier's mass severalfold, and the other values change with the mass.", "Masses are in electron masses, at the polar phonons' energy from each band edge, and α is the Fröhlich coupling. The model leaves out short-range forces, which can trap a carrier whatever its α.", "Here k is in the reciprocal vectors of the cell that is given.", "The remaining notes are on the crystal's structure and ground state.", "In our tests on compounds of Rh, Ir, Pd, Pt or Au with oxygen or a halogen, the gap in r²SCAN was typically 30 to 50% narrower than HSE06's, which may itself be too wide."], "values": {"electron_frohlich_coupling": 7.81, "electron_polaron_binding_meV": null, "electron_polaron_mass_m_e": null, "hole_frohlich_coupling": 8.9, "hole_polaron_binding_meV": null, "hole_polaron_mass_m_e": null, "mean_longitudinal_polar_phonon_meV": 37}, "structure": {"cell": {"a": 5.835, "b": 7.374, "c": 8.109, "alpha": 105.35, "beta": 94.36, "gamma": 112.66}, "sites": [["Ba", "1a", 0.0008, 0.0003, 0.0003], ["Pd", "1a", 0.2191, 0.9977, 0.4747], ["I", "1a", 0.3011, 0.6928, 0.6898], ["I", "1a", 0.3075, 0.6432, 0.1739], ["I", "1a", 0.6111, 0.3441, 0.848], ["I", "1a", 0.6823, 0.308, 0.3425], ["O", "1a", 0.0326, 0.3955, 0.0943], ["O", "1a", 0.0801, 0.7809, 0.5928], ["O", "1a", 0.111, 0.7894, 0.2356], ["O", "1a", 0.1692, 0.697, 0.8862], ["O", "1a", 0.2919, 0.2109, 0.7066], ["O", "1a", 0.3401, 0.2131, 0.3528], ["O", "1a", 0.424, 0.6436, 0.3865], ["O", "1a", 0.483, 0.3109, 0.0417], ["O", "1a", 0.5765, 0.9396, 0.774], ["O", "1a", 0.6306, 0.6018, 0.8781], ["O", "1a", 0.688, 0.0639, 0.2283], ["O", "1a", 0.8121, 0.3393, 0.5637]], "relaxed_in": "r²SCAN", "starting_structure": "a measured one from the Crystallography Open Database"}, "ground_state": {"method": "r²SCAN", "program": "dft", "energy_above_hull_meV_per_atom": 0, "magnetic_order": "none"}, "notes_on_the_results": {"notes": ["ε∞ is 3.88 and ε₀ is 8.60, and 1/ε∞ − 1/ε₀, as a mean over directions, is 0.142. The longitudinal polar modes that screen most lie between 11 and 99 meV. One mean stands for them only roughly.", "Electrons, at the zone-boundary point k = (0.5, 0, −0.5): the conductivity mass is 5.0, and α uses ⟨√m⟩² = 6.5. Summed over the polar modes, α is 7.81, and with a mean phonon of 36 meV the length √(ħ/2mω) is 4.0 Å. The polaron is bound by 337 meV, and its mass is 340. With the band's anisotropy, the coupling adds to the polaron's mass, to first order, as α = 11.51 would in a round band. By direction and band, the masses run from about 2.0 to 66 or more, so one mass stands for them only roughly. The polaron's binding and mass count as no value, since so strongly coupled a carrier may well trap itself and hop, which a large polaron's model doesn't describe. Many carriers would lie further from the edge than the band was followed, so the conductivity mass and the polaron's mass are rough.", "Holes, at the zone-boundary point k = (0, 0, 0.5): the conductivity mass is 8.4, and α uses ⟨√m⟩² = 8.4. Summed over the polar modes, α is 8.90, and with a mean phonon of 36 meV the length √(ħ/2mω) is 3.5 Å. The polaron is bound by 407 meV, and its mass is 700. With the band's anisotropy, the coupling adds to the polaron's mass, to first order, as α = 11.23 would in a round band. By direction and band, the masses run from about 3.1 to 21 or more, so one mass stands for them only roughly. The polaron's binding and mass count as no value, since so strongly coupled a carrier may well trap itself and hop, which a large polaron's model doesn't describe. Many carriers would lie further from the edge than the band was followed, so the conductivity mass and the polaron's mass are rough.", "Each band within 0.12 eV of an edge is calculated out to 0.4 Å⁻¹ from it, and interpolated smoothly between the calculated directions. The conductivity mass is from the carriers' mean squared speed in those bands, by Boltzmann's weights. Their kT is set to two fifths of the phonons' energy, so that a parabolic band's current would be carried at that energy.", "For the coupling and the range of masses, a band is taken as a parabola in each direction, which understates α and the polaron's mass where it flattens further out. Where it doesn't reach the phonons' energy, the parabola is fitted where it comes nearest to that, and is rough. In the coupling, a split-off band counts by its Boltzmann factor at 300 K, or is left out if it's over 0.04 eV away and flat in some direction. A polaron's mass is the conductivity mass times the factor that Feynman's whole solution gives for the ellipsoid that best fits its band."]}, "run_times": {"this_property": ["r²SCAN DFPT Γ-point phonons, permittivity and Born charges with their ground state (18 atoms, 60 k-points, further k-points of its own for the field's response): 2.2 min on 16 vCPUs (Intel Xeon).", "r²SCAN single point with band energies, 2 runs (18 atoms, 36 k-points, bands at 189 k-points): 25 to 36 s each on 16 vCPUs.", "Together these used 51 vCPU-minutes."]}}